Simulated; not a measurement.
{"series": "Defects on a site of Ti in C54 TiSi2", "what_changes": "the guest", "about": "These values are gathered from the members' own records, and the series may have further members that aren't given here. A pair of members is compared in the methods that have both. The methods disagree on it if two put it in opposite orders, each by more than any stated margin, and it's otherwise too close to tell if one is within that margin. Signs are counted likewise. A percentage is null where the mean size is within the margin. Agreement between methods doesn't show that they're right.", "quantities": [{"quantity": "the relaxation volume, in Å³", "methods_and_checks": ["Plane-wave PAW DFT, from supercells' stresses, with each method on its own lattice. On about 4×4×4 k-points the main method (PBEsol, or RPBE in Fe, Co and Ni) missed 63 measured volumes of solutes and vacancies in elemental metals by just over 25% of their mean size on average, with every clear sign right, which narrowly fails a mark that was set beforehand. It was worst in iron and for both vacancies that were checked, whose contractions came out about twice the measured ones. No compound was checked. The series' departures from straight lines depend on the k-mesh, and are unsure."], "members": [{"member": "Ag on a site of Ti", "PBEsol": 3.6, "r²SCAN": 4.6, "RPBE": 5.1}, {"member": "Al on a site of Ti", "PBEsol": 1.5, "r²SCAN": 1.1, "RPBE": 1.5}, {"member": "Au on a site of Ti", "PBEsol": 3.1, "r²SCAN": 3.9, "RPBE": 4.3}, {"member": "Be on a site of Ti", "PBEsol": -2.7, "r²SCAN": -2.3, "RPBE": -2.4}, {"member": "Cd on a site of Ti", "PBEsol": 7.8, "r²SCAN": 9.0, "RPBE": 9.6}, {"member": "Co on a site of Ti", "PBEsol": -7.3, "r²SCAN": -7.7, "RPBE": -7.2}, {"member": "Cr on a site of Ti", "PBEsol": -7.2, "r²SCAN": -7.5, "RPBE": -7.5}, {"member": "Fe on a site of Ti", "PBEsol": -8.4, "r²SCAN": -6.5, "RPBE": -8.5}, {"member": "Ga on a site of Ti", "PBEsol": 2.9, "r²SCAN": 3.1, "RPBE": 3.9}, {"member": "Ge on a site of Ti", "PBEsol": 5.0, "r²SCAN": 5.2, "RPBE": 6.6}, {"member": "Hf on a site of Ti", "PBEsol": 6.2, "r²SCAN": 6.5, "RPBE": 6.6}, {"member": "In on a site of Ti", "PBEsol": 9.6, "r²SCAN": 10.6, "RPBE": 11.3}, {"member": "Ir on a site of Ti", "PBEsol": -4.7, "r²SCAN": -4.9, "RPBE": -4.7}, {"member": "Li on a site of Ti", "PBEsol": 0.5, "r²SCAN": 0.9, "RPBE": 0.8}, {"member": "Mg on a site of Ti", "PBEsol": 5.4, "r²SCAN": 5.6, "RPBE": 5.9}, {"member": "Mn on a site of Ti", "PBEsol": -8.4, "r²SCAN": -5.7, "RPBE": -8.7}, {"member": "Mo on a site of Ti", "PBEsol": -2.6, "r²SCAN": -2.9, "RPBE": -3.1}, {"member": "Nb on a site of Ti", "PBEsol": 1.7, "r²SCAN": 1.8, "RPBE": 1.4}, {"member": "Ni on a site of Ti", "PBEsol": -5.1, "r²SCAN": -5.3, "RPBE": -4.7}, {"member": "P on a site of Ti", "PBEsol": 4.0, "r²SCAN": 5.1, "RPBE": 4.7}, {"member": "Pd on a site of Ti", "PBEsol": -0.9, "r²SCAN": -0.5, "RPBE": -0.1}, {"member": "Pt on a site of Ti", "PBEsol": -1.6, "r²SCAN": -1.3, "RPBE": -1.0}, {"member": "Re on a site of Ti", "PBEsol": -5.2, "r²SCAN": -5.8, "RPBE": -5.8}, {"member": "Rh on a site of Ti", "PBEsol": -4.1, "r²SCAN": -4.2, "RPBE": -3.9}, {"member": "Ru on a site of Ti", "PBEsol": -5.5, "r²SCAN": -5.9, "RPBE": -5.8}, {"member": "S on a site of Ti", "PBEsol": 7.3, "r²SCAN": 9.6, "RPBE": 9.0}, {"member": "Sb on a site of Ti", "PBEsol": 11.9, "r²SCAN": 12.7, "RPBE": 14.2}, {"member": "Sc on a site of Ti", "PBEsol": 6.3, "r²SCAN": 6.9, "RPBE": 6.9}, {"member": "Si on a site of Ti", "PBEsol": -0.2, "r²SCAN": 0.0, "RPBE": 1.2}, {"member": "Sn on a site of Ti", "PBEsol": 10.2, "r²SCAN": 11.1, "RPBE": 11.8}, {"member": "Ta on a site of Ti", "PBEsol": 1.3, "r²SCAN": 1.1, "RPBE": 1.1}, {"member": "W on a site of Ti", "PBEsol": -2.7, "r²SCAN": -3.1, "RPBE": -3.2}, {"member": "Y on a site of Ti", "PBEsol": 14.7, "r²SCAN": 16.2, "RPBE": 16.0}, {"member": "Zn on a site of Ti", "PBEsol": 1.6, "r²SCAN": 1.9, "RPBE": 2.6}, {"member": "Zr on a site of Ti", "PBEsol": 7.7, "r²SCAN": 8.4, "RPBE": 8.0}, {"member": "a vacancy of Ti", "PBEsol": -3.5, "r²SCAN": -3.3, "RPBE": -3.7}, {"member": "vanadium on a site of Ti", "PBEsol": -4.4, "r²SCAN": -4.8, "RPBE": -4.7}], "agreement": {"margin": 0.7, "all methods": {"on_each_member's_sign": {"agree": 34, "disagree": 0, "too_close_to_tell": 3}, "on_each_pair's_order": {"agree": 607, "disagree": 4, "too_close_to_tell": 55}}, "r²SCAN against PBEsol": {"on_each_member's_sign": {"agree": 34, "disagree": 0, "too_close_to_tell": 3}, "on_each_pair's_order": {"agree": 616, "disagree": 4, "too_close_to_tell": 46}, "mean_difference": 0.427, "mean_absolute_difference_as_percent_of_the_mean_size": 12.6, "mean_absolute_difference_in_changes_between_members_as_percent_of_their_mean_size": 12.1}, "RPBE against PBEsol": {"on_each_member's_sign": {"agree": 34, "disagree": 0, "too_close_to_tell": 3}, "on_each_pair's_order": {"agree": 619, "disagree": 0, "too_close_to_tell": 47}, "mean_difference": 0.532, "mean_absolute_difference_as_percent_of_the_mean_size": 14.4, "mean_absolute_difference_in_changes_between_members_as_percent_of_their_mean_size": 13.0}}}]}